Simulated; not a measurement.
{"formula": "BaPdIn6", "space_group": "P4/mmm", "property": "relaxed structure and formation energy", "method": {"name": "r²SCAN", "program": "dft", "known_error": "On alloys and other crystals with few anions or none in our tests, it missed measured formation enthalpies by 0.05 eV per atom and volumes by 1.5% on average. Its competing phases and elements may have used one too. Put on one zero, their energies agreed within 0.13 meV per atom in nine of ten, but about one magnetic run in fifty ended in another state."}, "notes": ["A learned potential took the relaxation's first steps, and DFT finished it. No distortion of lower symmetry was looked for, except any that an order of spins or orbitals brings, so the crystal may be unstable against one.", "The hull is built from a list of measured and predicted phases of these elements, in the same method. Most of those were relaxed by a learned potential and then loosely by DFT, which in a few left the potential's cell as it was.", "In our tests the cohesive energies of 22 transition metals missed by 0.4 eV per atom on average, and a compound carries its elements' errors in proportion.", "The states at the Fermi level are averaged over about 0.1 eV.", "A label such as In1 counts that element's sites, in the structure's order.", "Our list of phases has no other structure of this formula, so none was compared."], "structure": {"cell": {"a": 4.828, "c": 9.125}, "sites": [["Ba", "1a", 0, 0, 0], ["Pd", "1b", 0, 0, 0.5], ["In", "2h", 0.5, 0.5, 0.1533], ["In", "4i", 0, 0.5, 0.3381]], "relaxed_in": "r²SCAN", "before_relaxation": {"source": "a calculated one from the Open Quantum Materials Database", "space_group": "P4/mmm", "cell": {"a": 4.867, "c": 9.227}, "sites": [["Ba", "1a", 0, 0, 0], ["Pd", "1b", 0, 0, 0.5], ["In", "2h", 0.5, 0.5, 0.1522], ["In", "4i", 0, 0.5, 0.3372]]}}, "values": {"formation_energy_eV_per_atom": -0.492, "energy_above_hull_meV_per_atom": 12, "cohesive_energy_eV_per_atom": 3.06, "band_gap_eV": 0.0, "states_at_fermi_level_per_eV_per_atom": 0.3, "unenhanced_sommerfeld_coefficient_mJ_per_K2_per_mol_of_atoms": 0.71, "density_g_per_cm3": 7.28, "volume_Å3_per_atom": 26.59, "magnetic_order": "none", "dimensions_of_bonding": 3, "is_polar": false, "nearest_neighbours_Å": {"In–In": 2.8, "Pd–In": 2.83, "Ba–In": 3.69}, "neighbours": {"Ba": "16 In (8 at 3.69 and 8 at 3.92 Å)", "Pd": "8 In at 2.83 Å [cube]", "In1": "5 In (1 at 2.80 and 4 at 2.94 Å) and 4 Ba at 3.69 Å", "In2": "2 Pd at 2.83 Å, 7 In (2 at 2.94, 1 at 2.96 and 4 at 3.41 Å) and 2 Ba at 3.92 Å"}, "lowest_mixture_of_other_formulas": [{"formula": "BaIn4", "space_group": "I4/mmm", "share_of_atoms": 0.625, "formation_energy_eV_per_atom": -0.513, "structure_is_from": "the Materials Project"}, {"formula": "Pd3In7", "space_group": "Im-3m", "share_of_atoms": 0.25, "formation_energy_eV_per_atom": -0.458, "structure_is_from": "the Materials Project"}, {"formula": "Pd2In3", "space_group": "P-3m1", "share_of_atoms": 0.125, "formation_energy_eV_per_atom": -0.556, "structure_is_from": "the Materials Project"}], "energy_above_that_mixture_meV_per_atom": 12}, "notes_on_the_results": {"notes": ["The formation energy is relative to bcc Ba, fcc Pd (ferromagnetic in r²SCAN, unlike the real metal; the moments lower it by about 10 meV per atom) and tetragonal In.", "The relaxed crystal is itself among the listed phases, one from OQMD.", "No moments survive from a start with parallel spins."]}, "run_times": {"relaxation_and_ground_state": ["The learned potential PET-MAD, first guess at the structure, which DFT may not use (8 atoms): 15 s on 4 vCPUs (Intel Xeon).", "r²SCAN single point, 4 runs (8 atoms): from 10 s (150 k-points, light settings) to 16 s (150 k-points, spin-polarised, light settings) on 4 vCPUs (AMD EPYC), summing to 52 s.", "r²SCAN relaxation (8 atoms, 192 k-points, 5 steps): 24 s on 4 vCPUs (AMD EPYC).", "r²SCAN relaxation (8 atoms, 400 k-points, 5 steps): 14 s on 16 vCPUs (AMD EPYC).", "r²SCAN single point with band energies (8 atoms, 192 k-points, bands at 123 k-points): 12 s on 16 vCPUs (AMD EPYC).", "Together these used 13 vCPU-minutes."]}}